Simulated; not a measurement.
{"formula": "Ba2Cu2NiF12", "space_group": "P-1", "property": "effective masses", "method": {"name": "r²SCAN+U without spin–orbit coupling or phonons, as the bare bands' conductivity masses, averaged over each edge's carriers at 300 K", "program": "The DFT code and BoltzTraP2 26.3.1"}, "notes": ["A carrier's mass is the harmonic mean over directions.", "The distance to the next band is the least at one k-point, among the states within 0.1 eV of the edge.", "A density-of-states mass is that of one band with both spins which would hold as many carriers.", "The moments are held in their order, which a real crystal may have lost at 300 K. Another order, even of nearly the same energy, can halve or double a heavy mass.", "Values are capped at 50 mₑ. A heavier mass is only rough, and the interpolation's noise can make it far too light.", "These masses can depend strongly on the U, and with the same U two codes differed by a quarter in one of our tests. Real carriers in such a crystal may hop as small polarons, which are left out.", "Coordinates of k are in the reciprocal axes of the conventional cell.", "The remaining notes are on the crystal's structure and ground state.", "r²SCAN+U can choose the wrong magnetic order, or give one to a crystal that really has none."], "caution": "Some of these results are doubtful; see the notes after them.", "structure": {"cell": {"a": 5.253, "b": 6.838, "c": 7.458, "alpha": 63.53, "beta": 70.82, "gamma": 73.84}, "sites": [["Ba", "2i", 0.2061, 0.2951, 0.251], ["Cu", "2i", 0.4381, 0.7214, 0.3414], ["Ni", "1a", 0, 0, 0], ["F", "2i", 0.0543, 0.7105, -0.0007], ["F", "2i", 0.1106, 0.8832, 0.2656], ["F", "2i", 0.2537, 0.4665, 0.5414], ["F", "2i", 0.3267, 0.84, 0.5426], ["F", "2i", 0.3798, 0.0358, 0.8364], ["F", "2i", 0.4737, 0.4043, 0.851]], "relaxed_in": "r²SCAN+U (U = 2.4 eV on Ni)", "starting_structure": "a guess, made by putting other elements into another crystal's structure, and relaxing or resizing it with learned potentials"}, "values": {"electron_mass_mₑ": 2.7, "electron_masses_by_direction_mₑ": {"at 14° from a": 1.7, "at 10° from [01−1]": 1.9, "at 7° from [1−1−1]": "over 50"}, "electron_density_of_states_mass_mₑ": 2.7, "effective_density_of_conduction_states_at_300_K_per_cm3": 1.1e+20, "conduction_bottom_at": "zone-boundary point k = (0.5, 0, 0.5)", "distance_to_the_next_conduction_band_of_its_spin_eV": 0.32, "distance_to_the_conduction_bottom_of_the_other_spin_eV": 4.34, "hole_mass_mₑ": 5.4, "hole_masses_by_direction_mₑ": {"at 13° from b": 2.8, "at 27° from [1−11]": 6.3, "at 16° from the normal to the ab plane": 25}, "hole_density_of_states_mass_mₑ": 3.3, "effective_density_of_valence_states_at_300_K_per_cm3": 1.5e+20, "valence_top_at": "zone-boundary point k = (0, 0.5, 0)", "distance_to_the_next_valence_band_of_its_spin_eV": 0.62, "distance_to_the_valence_top_of_the_other_spin_eV": 0.27}, "ground_state": {"method": "r²SCAN+U", "program": "dft", "energy_above_hull_meV_per_atom": 0, "magnetic_order": "ferrimagnetic", "kind_of_order_is_decided_in_this_method": false}, "notes_on_the_results": {"notes": ["Electrons, whose edge lies at the zone-boundary point k = (0.5, 0, 0.5): 1.69 mₑ at 14° from a, 1.92 at 10° from [01−1] and 110 at 7° from [1−1−1], with a harmonic mean of 2.67. Their density-of-states mass, that of one band with both spins which would hold as many carriers as all their valleys do, is 2.70 mₑ. At the edge's own wavevector, the next band of its spin lies 0.48 eV higher. Among the states within 0.1 eV of the edge, that vertical distance falls to about 0.32 eV. The other spin's edge lies about 4.34 eV higher.", "The gap of these bands, 0.40 eV, is well under HSE06's, 1.44, but HSE06 can overstate the gaps of such compounds, so either may be the nearer.", "The real crystal may be a metal, without these band edges.", "The remaining notes are on the crystal's structure and ground state.", "The magnetic order is undecided, since the lowest states are too close to rank with confidence.", "The gap depends on the order: in r²SCAN+U and on the same k-points, another state, with opposed spins and no net moment, has a gap that is 0.08 eV wider.", "The crystal has moments on Cu, which has no U, and in our tests on such compounds the gap in r²SCAN+U was typically a third of HSE06's."], "on_the_method": {"known_error": "We have no test on magnets or on bands as narrow as its holes', whose masses depend strongly on the functional and the U, and whose real carriers often hop as small polarons."}}, "run_times": {"this_property": ["r²SCAN+U single point with band energies, 5 runs (17 atoms, 210 k-points, spin-polarised): from 46 s (bands at 122 k-points) to 77 s (bands at 232 k-points) on 16 vCPUs (AMD EPYC), summing to 5.0 min.", "BoltzTraP2, band interpolation and Boltzmann transport (17 atoms, 5 bands, 608 irreducible k-points): 13 s on 4 vCPUs (AMD EPYC).", "Together these used 81 vCPU-minutes."]}}